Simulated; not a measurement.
{"formula": "C16H16FNO3", "space_group": "P2_1", "property": "orbital make-up of the electronic states", "method": {"name": "r²SCAN+rVV10, with Löwdin's projections of the states", "program": "our DFT code", "known_error": "In our tests on 61 crystals, our DFT code and VASP agreed within 0.05 eV on a centre and 1 point on a share nine times in ten, but another choice of orbitals often changes a share by 10 to 60% of itself, and typically moves a centre by 0.1 eV, or by 0.3 for an early metal's d and 0.7 for a metal's p."}, "notes": ["Our DFT code projects the states on free atoms' orbitals, made orthogonal by Löwdin's method, and our own script averages over energy, so counts and shares are approximate.", "A shell's centre is the mean energy of the middle 80% of its filled states, over all its element's atoms, and its marks are the means around their 10% and 90% points. Its count includes its share of the bonds, so a formally empty shell has one too.", "What a shell has below the lowest energy that is counted, as in the 2s bands of N, O and F, is left out, so its count can be short.", "Energies are from the valence-band top, and states are counted down to −12 eV. A shell may have gaps between its marks, so its centre is a mean and needn't be a level. Weight in a distant band can pull a mark far out, and the centre too.", "The shares of the highest filled and the lowest empty state are means over any states that are degenerate with them. Those within 0.3 eV can differ, since a flatter band nearby can outweigh that state.", "The rest of the states lies in shells that aren't named, such as most elements' outer s, or in no orbital, as between the atoms.", "The remaining notes are on the crystal's structure and ground state.", "In a crystal of molecules, the gap in r²SCAN+rVV10 was typically 35 to 45% narrower than by G₀W₀ in our tests."], "values": {"filled_shells": {"C 2p": {"electrons_per_atom": 2.7, "centre_eV": -5.26, "lower_mark_eV": -9.3, "upper_mark_eV": -1.1}, "H 1s": {"electrons_per_atom": 0.7, "centre_eV": -5.69, "lower_mark_eV": -9.5, "upper_mark_eV": -2.7}, "O 2p": {"electrons_per_atom": 4.2, "centre_eV": -4.54, "lower_mark_eV": -8.2, "upper_mark_eV": -1.0}, "N 2p": {"electrons_per_atom": 3.6, "centre_eV": -3.7, "lower_mark_eV": -9.0, "upper_mark_eV": -0.6}, "F 2p": {"electrons_per_atom": 5.3, "centre_eV": -6.08, "lower_mark_eV": -9.1, "upper_mark_eV": -3.3}}, "shares_within_0.3_eV_of_the_valence_band_top_percent": {"C 2p": 71, "O 2p": 12, "N 2p": 11, "F 2p": 3, "H 1s": 2, "the rest": 2}, "shares_within_0.3_eV_of_the_conduction_band_bottom_percent": {"C 2p": 75, "N 2p": 18, "O 2p": 1, "H 1s": 1, "F 2p": 1, "the rest": 4}, "shares_of_the_highest_filled_state_percent": {"C 2p": 67, "O 2p": 16, "N 2p": 10, "F 2p": 3, "H 1s": 2, "the rest": 2}, "shares_of_the_lowest_empty_state_percent": {"C 2p": 77, "N 2p": 15, "O 2p": 2, "H 1s": 1, "F 2p": 1, "the rest": 4}}, "structure": {"cell": {"a": 7.173, "b": 7.89, "c": 12.489, "beta": 105.22}, "sites": [["C", "2a", 0.0157, 0, 0.2161], ["C", "2a", 0.0269, 0.0417, 0.8119], ["C", "2a", 0.053, 0.2174, 0.5573], ["C", "2a", 0.0582, 0.4781, 0.0154], ["C", "2a", 0.1028, 0.462, 0.131], ["C", "2a", 0.1218, 0.1291, 0.6572], ["C", "2a", 0.1779, 0.4042, 0.9571], ["C", "2a", 0.18, 0.2936, 0.505], ["C", "2a", 0.2663, 0.372, 0.1892], ["C", "2a", 0.3218, 0.1118, 0.7013], ["C", "2a", 0.3388, 0.3098, 0.0144], ["C", "2a", 0.376, 0.2758, 0.5527], ["C", "2a", 0.3831, 0.2948, 0.1305], ["C", "2a", 0.38, 0.809, 0.0474], ["C", "2a", 0.4195, 0.6621, 0.7085], ["C", "2a", 0.4504, 0.1846, 0.6491], ["H", "2a", -0.0075, 0.6348, 0.8048], ["H", "2a", 0.0183, 0.9831, 0.303], ["H", "2a", 0.0667, 0.0522, 0.0267], ["H", "2a", 0.102, 0.7289, 0.4771], ["H", "2a", 0.1298, 0.3671, 0.4294], ["H", "2a", 0.1477, 0.946, 0.2016], ["H", "2a", 0.1629, 0.0897, 0.865], ["H", "2a", 0.2976, 0.3629, 0.2786], ["H", "2a", 0.3014, 0.5713, 0.6917], ["H", "2a", 0.2794, 0.8104, 0.9648], ["H", "2a", 0.3182, 0.7353, 0.1032], ["H", "2a", 0.377, 0.0402, 0.777], ["H", "2a", 0.3784, 0.7759, 0.6581], ["H", "2a", 0.3945, 0.669, 0.3195], ["H", "2a", 0.4116, 0.9383, 0.0783], ["H", "2a", 0.4545, 0.1042, 0.3109], ["O", "2a", 0.1508, 0.4124, 0.846], ["O", "2a", 0.4446, 0.2248, 0.956], ["O", "2a", 0.4582, 0.7006, 0.8238], ["N", "2a", 0.0149, 0.558, 0.294], ["F", "2a", 0.5012, 0.3506, 0.5028]], "relaxed_in": "r²SCAN+rVV10", "starting_structure": "a measured one from the Crystallography Open Database"}, "ground_state": {"method": "r²SCAN+rVV10", "program": "our DFT code", "energy_above_hull_meV_per_atom": 277, "magnetic_order": "none"}, "notes_on_the_results": {"notes": ["The remaining notes are on the crystal's structure and ground state.", "Its volume ends 8% smaller than in the measured structure from which it began. The calculation leaves out thermal and zero-point expansion."]}, "run_times": {"this_property": ["Our DFT code, r²SCAN+rVV10 single point with density of states (74 atoms, 48 k-points, 280-point k-mesh for the density of states): 3.8 min on 16 vCPUs (Intel Xeon)."]}}